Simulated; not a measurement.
{"formula": "Sr3SbO6", "space_group": "R-3", "property": "band gap", "method": {"name": "HSE06, without phonons or spin–orbit coupling", "program": "The DFT code, with its own PAW data", "known_error": "We have no test on such magnets, and in our tests on 44 magnetic insulators of 3d metals HSE06 missed the measured gap by 0.7 eV on average."}, "notes": ["HSE06 with spin–orbit coupling isn't set up here for magnets.", "Spin–orbit coupling, which is left out, may change this gap.", "The remaining notes are on the crystal's structure and ground state.", "r²SCAN can give a metal moments that are too large, or that the real one lacks, and can choose the wrong order."], "caution": "The crystal's structure or ground state is in some doubt; see the notes after the results.", "values": {"band_gap_eV": 0.26, "gap_type": null, "least_direct_gap_eV": null, "band_gap_with_spin_orbit_eV": null, "sizes_of_the_largest_moments_within_atomic_spheres_μB": {"O": 0.26}}, "structure": {"cell": {"a": 9.959, "c": 11.595}, "sites": [["Sr", "18f", 0.0371, 0.2683, 0.2079], ["Sb", "3a", 0, 0, 0], ["Sb", "3b", 0, 0, 0.5], ["O", "18f", 0.0251, 0.1725, 0.8978], ["O", "18f", 0.0275, 0.1815, 0.4072]], "relaxed_in": "r²SCAN", "starting_structure": "a calculated one from the Open Quantum Materials Database"}, "ground_state": {"method": "r²SCAN", "program": "dft", "energy_above_hull_meV_per_atom": 84, "band_gap_eV": 0.0, "band_gap_with_spin_orbit_eV": 0.0, "magnetic_order": "ferromagnetic"}, "notes_on_the_results": {"notes": ["By itself the majority spin has a gap of 4.94 eV, and the minority spin one of 0.26.", "The band edges were sought over the whole zone, but the least direct gap wasn't.", "HSE06's state is the lowest that the DFT code found in a search among other orbitals, spin states and valences, in the ground state's cell and magnetic order.", "It lies 5.6 meV per atom below the state that HSE06 reaches without a search, which has no gap.", "Atoms of O whose moments are alike in size in r²SCAN, at about 0.18 μB, have from 0.03 to 0.26 μB in it.", "Its electrons have less symmetry than the structure, which wasn't relaxed in that state.", "A distortion would probably widen the gap.", "The search can miss a lower state, and doesn't try orders of the charges or orbitals that need a larger cell.", "The gap is from a k-mesh of 54 points, and changes by under 1% on one of 128.", "The remaining notes are on the crystal's structure and ground state.", "The crystal's carriers and moments are those of holes in its anions' p bands. A functional without exact exchange spreads such holes too far, and so can a hybrid on the same symmetric structure. A real crystal would probably trap them, on single anions or in bonds between two, and not be a magnetic metal."]}, "run_times": {"this_property": ["HSE06 single point (20 atoms, 54 k-points, spin-polarised): 2.7 min on 16 vCPUs (Intel Xeon).", "HSE06 search for a lower state of the electrons (20 atoms, 54 k-points, spin-polarised): 67 min on 16 vCPUs (Intel Xeon).", "HSE06 single point with a search for the band edges (20 atoms, 54 k-points, spin-polarised): 3.1 min on 16 vCPUs (Intel Xeon).", "HSE06 single point with a search for the band edges, on a denser k-mesh (20 atoms, 128 k-points, spin-polarised): 3.8 min on 16 vCPUs (Intel Xeon).", "Together these used 21 vCPU-hours."]}}